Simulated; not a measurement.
{"formula": "TlAcUO6", "space_group": "P-31c", "property": "relaxed structure and formation energy", "method": {"name": "r²SCAN", "program": "dft", "known_error": "On compounds of Pa to Cm in our tests, with or without rVV10, it missed over 50 measured formation enthalpies by 0.07 to 0.08 eV per atom and 147 volumes by 2.2% on average."}, "notes": ["A learned potential took the relaxation's first steps, and DFT finished it. No distortion of lower symmetry was looked for, except any that an order of spins or orbitals brings, so the crystal may be unstable against one.", "The values with spin–orbit coupling rest on a further run, with no atom moved. All the others leave it out. With Pa to Cm we haven't tested the coupling's effect on the formation energy against measurement, and it can differ much between functionals and between programs.", "The hull is built from a list of measured and predicted phases of these elements, in the same method. Most of those were relaxed by a learned potential and then loosely by DFT, which in a few left the potential's cell as it was.", "In our tests the cohesive energies of Th to Cm missed by up to 1 eV per atom.", "Without spin–orbit coupling, which lowers free atoms of Tl, Pb, Bi and Po, the cohesive energy is too high.", "The formation energy is relative to hcp Tl, fcc Ac, α-U and O₂ molecules.", "Our list of phases has no other structure of this formula, so none was compared.", "Actinium and uranium have no stable isotopes, so this crystal is radioactive.", "Where empty 5f levels set the gap, that in r²SCAN can be far narrower than a hybrid functional's, and we haven't tested it against measurement.", "With spin–orbit coupling a gap in r²SCAN is usually too narrow, so it needn't be nearer the real one than the gap without."], "structure": {"cell": {"a": 5.692, "c": 10.792}, "sites": [["Tl", "2c", "1/3", "2/3", 0.25], ["Ac", "2b", 0, 0, 0], ["U", "2d", "2/3", "1/3", 0.25], ["O", "12i", 0.024, 0.3686, 0.6404]], "relaxed_in": "r²SCAN", "before_relaxation": {"source": "a calculated one from the Alexandria database", "space_group": "P-31c", "cell": {"a": 5.733, "c": 10.848}, "sites": [["Tl", "2c", "1/3", "2/3", 0.25], ["Ac", "2b", 0, 0, 0], ["U", "2d", "2/3", "1/3", 0.25], ["O", "12i", 0.0266, 0.3679, 0.6398]]}}, "values": {"formation_energy_eV_per_atom": -2.693, "energy_above_hull_meV_per_atom": 54, "cohesive_energy_eV_per_atom": 5.82, "band_gap_eV": 2.27, "gap_is_direct": true, "least_direct_gap_eV": 2.27, "density_g_per_cm3": 8.4, "volume_Å3_per_atom": 16.82, "magnetic_order": "none", "formation_energy_with_spin_orbit_eV_per_atom": -2.711, "band_gap_with_spin_orbit_eV": 1.92, "least_direct_gap_with_spin_orbit_eV": 1.92, "dimensions_of_bonding": 3, "is_polar": false, "nearest_neighbours_Å": {"U–O": 2.1, "Tl–O": 2.27, "Ac–O": 2.54}, "neighbours": {"Tl": "6 O at 2.27 Å [TlO₆ octahedron, angles 78 to 95°]", "Ac": "6 O at 2.54 Å [AcO₆ octahedron]", "U": "6 O at 2.10 Å [UO₆ octahedron]", "O": "1 U at 2.10 Å, 1 Tl at 2.27 Å and 1 Ac at 2.54 Å"}, "shortest_distances_of_other_pairs_Å": {"Tl–U": 3.29}, "lowest_mixture_of_other_formulas": [{"formula": "Ac2UO6", "space_group": "Immm", "share_of_atoms": 0.5, "formation_energy_eV_per_atom": -3.62, "structure_is_by_analogy": true}, {"formula": "Tl2O3", "space_group": "Ia-3", "share_of_atoms": 0.278, "formation_energy_eV_per_atom": -0.783, "structure_is_from": "the Materials Project"}, {"formula": "UO3", "space_group": "I4/mmm", "share_of_atoms": 0.222, "formation_energy_eV_per_atom": -3.24, "structure_is_from": "our own calculations"}], "energy_above_that_mixture_meV_per_atom": 54}, "notes_on_the_results": {"notes": ["Through its 6 O, Tl shares edges with 3 U, and corners with 6 Ac. Through its 6 O, Ac shares corners with 6 Tl and 6 U. Through its 6 O, U shares edges with 3 Tl, and corners with 6 Ac.", "No moments survive from a start with parallel spins.", "The band gap is direct, at Γ."]}, "run_times": {"relaxation_and_ground_state": ["The learned potential PET-OMat, first guess at the structure, which DFT may not use (18 atoms): 10 s on 4 vCPUs (Intel Xeon).", "r²SCAN single point, 3 runs (18 atoms): from 15 s (32 k-points) to 44 s (48 k-points, spin-polarised) on 4 vCPUs (Intel Xeon), summing to 96 s.", "r²SCAN relaxation (18 atoms, 48 k-points, 5 steps): 64 s on 4 vCPUs (Intel Xeon).", "r²SCAN single point with band energies (18 atoms, 48 k-points, bands at 35 k-points): 10 s on 16 vCPUs (Intel Xeon).", "r²SCAN single point with band energies (18 atoms, 48 k-points, bands at 9 k-points): 20 s on 4 vCPUs (Intel Xeon).", "r²SCAN+SOC single point with band energies, 2 runs (18 atoms, 32 k-points): 35 s (bands at 8 k-points) and 2.7 min (with a search for the band edges over many further k-points) on 16 vCPUs (Intel Xeon).", "Together these used 68 vCPU-minutes."]}}